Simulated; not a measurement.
{"formula": "CaRh4Bi12", "space_group": "Im-3", "property": "plasma frequency and Fermi velocity", "method": {"name": "r²SCAN+rVV10", "program": "The DFT code and BoltzTraP2 26.3.1", "known_error": "In our tests on 28 metals, its plasma frequencies missed the measured ones by 13% in the median and were mostly too high, most of all in the magnets Fe and FeSn, at 1.7 and 2.6 times the measured."}, "notes": ["BoltzTraP2 interpolated the bands from 518 irreducible k-points. The sums over the Fermi surface are at 300 K, without spin–orbit coupling. The plasma frequency is Drude's, unscreened. All electrons are taken to have one mean free path λ, which isn't calculated. Correlations that make electrons heavier are left out."], "structure": {"cell": {"a": 9.72}, "sites": [["Ca", "2a", 0, 0, 0], ["Rh", "8c", 0.25, 0.25, 0.25], ["Bi", "24g", 0, 0.1585, 0.3346]], "relaxed_in": "r²SCAN+rVV10", "starting_structure": "a calculated one from the Alexandria database"}, "values": {"plasma_frequency_eV": 2.21, "rms_fermi_velocity_1e5_m_per_s": 3.64, "resistivity_times_mean_free_path_1e-16_ohm_m2": 40.5}, "ground_state": {"method": "r²SCAN+rVV10", "program": "dft", "energy_above_hull_meV_per_atom": 12, "magnetic_order": "none"}, "notes_on_the_results": {"notes": ["On their own k-mesh, these sums have 0.38 states per eV and atom at the Fermi level."]}, "run_times": {"this_property": ["r²SCAN+rVV10 single point with band energies, 9 runs (17 atoms, 5×5×5 k-mesh): from 10 s (bands at 18 k-points) to 72 s (bands at 320 k-points) on 16 vCPUs, summing to 5.7 min.", "BoltzTraP2, band interpolation and Boltzmann transport, 5 runs (17 atoms, 6 bands): from 2 s (18 irreducible k-points) to 4 s (518 irreducible k-points) on 4 vCPUs (Intel Xeon), summing to 14 s.", "Together these used 92 vCPU-minutes."]}}